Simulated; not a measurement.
{"formula": "Bi2O2(SeO4)", "space_group": "Ccce", "property": "point defect", "of": {"defect": "Dy on Bi's site"}, "method": {"name": "r²SCAN supercell at one k-point, searched from several starting structures in PBEsol, corrected for its size, and set against HSE06's band edges, with the 4f electrons of Dy held in the core, as many as Dy³⁺ has", "program": "VASP 6.6.1, with our DFT code for the band edges and the permittivity, and pydefect 0.10.1 for the correction", "known_error": "This sort of defect wasn't checked systematically, but donors' levels deeper than 0.1 eV were 0.4 eV from measured ones on average, and anion vacancies' 0.6 eV; any level at which the 4f shell of Dy gains or loses an electron is missing, and so is any charge that needs one; formation energies were 0.5 eV off for Schottky and Frenkel pairs, nearly all in halides, and a like calculation of neutral oxygen vacancies was 0.8 eV off."}, "notes": ["Charges from +4 to −2 were calculated, in a supercell of 72 atoms whose images lie 10.0 Å apart. There, at one mean-value k-point, away from Γ, VASP relaxed 24 defect structures with PBEsol, and then, with r²SCAN, the best at each charge that the defect held. A relaxation stops, often at its first step in the second functional, once it is predicted to gain under 4 meV more in the first or 8 meV in the second, and that gain is counted. One that runs out of steps may have up to 50 meV left. The size correction (after Kumagai and Oba) uses a static permittivity of 23 to 63 by axis.", "The 4f electrons of Dy are held in the core, so any band edge, level or trapping that they would bring is left out.", "An electron that might trap itself beside it wasn't sought. This Dy has no valence electron left to give once the defect's charge is 0, so at +2 the further holes are on the host's atoms. Only the nearest neighbours are listed, so longer bonds may be left out. In such a compound of Bi, HSE06's gap may be too wide as well as too narrow, and the levels' depths err with it. The edges' error also passes into the formation energies of charged states, and of those with a shallow or localised carrier.", "The remaining notes are on the crystal's structure and ground state.", "With spin–orbit coupling a gap in r²SCAN is usually too narrow, so it needn't be nearer the real one than the gap without."], "caution": "Some of these results are doubtful; see the notes after them.", "structure": {"origin_choice": 2, "cell": {"a": 5.727, "b": 15.221, "c": 5.746}, "sites": [["Bi", "8f", 0, 0.5788, 0.25], ["Se", "4a", 0, 0.25, 0.25], ["O", "8h", 0.25, 0, 0.0116], ["O", "16i", 0.1569, 0.1803, 0.4063]], "relaxed_in": "r²SCAN", "starting_structure": "a guess, made by putting other elements into another crystal's structure, and relaxing or resizing it with learned potentials"}, "values": {"host_band_gap_eV": 3.53, "stable_charges": [0], "further_charges_may_be_stable": true, "transition_levels": [], "formation_energy_with_fermi_level_at_valence_band_top_eV": {"0": 0.2}, "formation_energy_with_fermi_level_in_mid_gap_eV": 0.2, "growth_for_these_energies": {"chemical_potentials_from_elements_at_0_K_eV": {"Dy": -10.01, "Bi": -3.07}, "in_equilibrium_with": ["the phases into which the crystal would decompose, in its place", "solid Bi₁₄O₁₆(SeO₄)₅ (structure by analogy)", "solid Bi₂O(SeO₄)₂ (structure by analogy)", "solid Bi₂O₂(SeO₃) from the Materials Project", "solid Dy₂(SeO₃)₃ (structure by analogy)"]}}, "ground_state": {"method": "r²SCAN", "program": "our DFT code", "energy_above_hull_meV_per_atom": 9, "magnetic_order": "none"}, "notes_on_the_results": {"notes": ["Aligned by the mean electrostatic potential, HSE06's valence-band top lies 0.53 eV below r²SCAN's, and its conduction-band bottom 0.29 eV above r²SCAN's, whose gap is 2.70 eV with the supercell's settings. These values leave out spin–orbit coupling, which narrows the ground state's gap by 0.48 eV. Unless it is said below, a deep level stays put while those edges move, so its depth changes by that edge's shift.", "At a charge of 0, it has 8 O at 2.31 to 2.49 Å, where Bi had 8 O at 2.32 to 2.66 Å. At a charge of +2, it has 8 O at 2.22 to 2.56 Å, where Bi had 8 O at 2.32 to 2.66 Å, and lies 0.4 Å off the site, and one O atom has moved 1.5 Å off its site, and two O have formed a bond of 1.49 Å. At a charge of −2, it has 8 O at 2.21 to 2.53 Å, where Bi had 8 O at 2.32 to 2.66 Å. At a charge of +1 the defect has the localised hole. It is shared by two O, which close from 2.62 to 2.15 Å and hold 42% of its orbital each.", "By these energies the crystal can't form from O₂ at 1000 K and 1 bar (−1.10 eV for O), so, of the growths that its competing phases allow, the one that needs the least of that gas is taken, whether or not it is the best. These energies put the crystal 9 meV per atom above its competing phases of other formulas, which is within the functional's error, so it is taken as level with them, which narrows the chemical potentials' range or fixes them.", "The following capture's numbers are only for information, and aren't settled, since the energy of one of its two charges isn't. At a charge of +1 the defect can capture an electron from the conduction-band bottom, which frees 2.97 eV. The atoms then move, by 4.0 amu^½ Å in mass-weighted distance, and give 1.54 eV to phonons, so the emission peaks at 1.43 eV. Of that relaxation, 0.33 eV is the correction for the cell's size, mostly for the ions' polarisation beyond it. The motion and its forces are only those within the cell. By the forces that set off that motion, the phonons' mean energy is 58 meV, and so the Huang–Rhys factor is 27. That makes the band 0.70 eV wide at half its height in the cold, and 0.78 eV at 300 K. The two states' parabolas cross 0.33 eV up, which is the classical barrier to capture without light. Any error in HSE06's gap passes into these energies.", "These further numbers aren't settled. A state at a charge of +3 isn't counted, since this method can't put a further, loosely held hole on the same footing as the trapped first one. If it is counted, then by r²SCAN's own states, at +4, +3, +2, +1, 0, −1 and −2, without the trapped one, (+3/0) lies 0.60 eV above the valence-band top.", "At a charge of −2, but for the move of the conduction-band bottom to HSE06's, electrons are bound hardly more deeply than in the perfect crystal, if at all, and may lie on the host. So that charge isn't counted. A hole traps itself beside it by 0.56 eV, and in the perfect crystal by 0.65 eV, so the defect hardly binds it, and the energy and levels at a charge of +1 aren't counted. Whether a charge more positive than 0 is stable isn't known, since that turns on an energy that this method can't give. Whether a charge more negative than 0 is stable isn't known, since that turns on an energy that this method can't give.", "These numbers aren't settled, and are only for information. With the Fermi level at the valence-band top, the formation energy came out at −0.81 eV at a charge of +2, −0.35 eV at +1, 3.29 eV at −1 and 5.37 eV at −2. A localised carrier's energy is from an orbital of the distorted cell without it, and moves with its band edge from r²SCAN to HSE06. Counted from the valence-band top, the runs put the level (+2/+1) at 0.46 eV, the level (+1/0) at 0.56 eV and the level (0/−2) at 2.58 eV.", "The remaining notes are on the crystal's structure and ground state.", "Without spin–orbit coupling, a wide gap in r²SCAN of an oxide of Bi is typically within about 10% of the measured edge of absorption."]}, "run_times": {"this_property": ["Our DFT code, r²SCAN single point, 2 runs (18 atoms): 10 s (36 k-points) and 22 s (160 k-points) on 4 vCPUs (AMD EPYC).", "Our DFT code, HSE06 single point with band energies (18 atoms, 36 k-points, bands at 3 k-points): 70 s on 16 vCPUs (AMD EPYC).", "Our DFT code, r²SCAN single point with band energies (18 atoms, 72 k-points, bands at 4 k-points): 17 s on 4 vCPUs (AMD EPYC).", "Our DFT code, r²SCAN DFPT Γ-point phonons, permittivity and Born charges with their ground state (18 atoms, 75 k-points, further k-points of its own for the field's response): 56 s on 16 vCPUs (AMD EPYC).", "pydefect, finite-size charge corrections, 33 runs: 2 to 5 s each on 4 vCPUs (AMD EPYC), summing to 80 s.", "Its runs, timed or not, include those on the perfect crystal, and any on an element, but not those behind its hull of competing phases."]}}